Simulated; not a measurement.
{"property": "how strain changes a hop's barrier", "host": "silicon", "formula": "Si", "defect": "an interstitial Ga", "symbol": "Ga_i", "method": "Plane-wave PAW DFT, in a supercell of 256 sites with one k-point away from Γ, Gaussian smearing of 0.01 eV and no symmetry, at 0 K and without vibrations, dispersion or spin–orbit coupling. The starts are the lowest form and the highest saddle of the lowest path for long-range travel that a search with elastic bands had found in r²SCAN, without strain and with an older build. r²SCAN relaxed the atoms to 0.005 eV/Å without strain, and to 0.01 at each strain of the series. The saddle, to twice those forces, came from a minimum-mode search that tested its curvature and order once but not its ends, and was mostly followed by relaxations across that mode and our own Newton steps along it. HSE06 and PBEsol each moved the atoms again, without strain. Each method has its own lattice and elastic constants, and its cutoff's middle is 450 eV in r²SCAN, 390 eV in HSE06 and 390 eV in PBEsol. Each relaxed cell was searched for lower electronic states. A strained one starts from the unstrained structure and magnetic order, so another form may come lower under strain. Dipoles come from the stress less the perfect supercell's, averaged over the defect's own symmetry. Charged formation energies have Kumagai and Oba's correction, with r²SCAN's static permittivity and its slope in the strain. Their dipoles take the band edge's own slope, in place of the program's estimated offset. A barrier is a plain difference of energies.", "known_error": "This kind missed its check against measurements. The main methods missed five measured migration volumes, all small, by 93% of their mean size on average. Only one was in a host with a gap, germanium, where r²SCAN has the right sign but over twice the size. No saddle's anisotropy was checked. A migration volume can depend on the supercell's size, mostly in oxides and Ge. In r²SCAN a larger supercell changed 13 of 77 migration volumes by over 10% and 0.5 Å³, with a median of 19% among those. Ten of them were among the 32 in oxides, and two among the five in Ge.", "definitions": "Strain and stress are positive in tension. The conventional cell's a lies along x and its b in the plane of x and y, and tensors are listed as xx, yy, zz, yz, xz and xy. The elastic dipole is minus the formation energy's slope in the strain, with the atoms' chemical potentials fixed. The relaxation volume is that energy's slope in the pressure, where 1 Å³ is 6.24 meV/GPa. It's the crystal's change of volume at a fixed number of sites. An atom's listed neighbours are only its nearest, and may leave out bonds that are over about a tenth longer. A charged defect's values depend on where its electrons go, and have the Fermi level tied to the valence band's top unless they name the conduction band. Where a strain splits either edge, dipoles and slopes take its mean. The barrier is the saddle's energy over the lowest form's, which needn't lie beside it, and leaves out the defect's formation. The migration dipole is the saddle's less the mean over the lowest form's orientations, and a positive migration volume means that pressure raises the barrier. Under biaxial strain the crystal is a film on the named plane with a free face, and under uniaxial stress a bar along the named direction with free sides, both by linear elasticity. Slopes are for the printed orientation under each equivalent plane or direction. The series takes at each sign the one that lowers the energy most, as if the defect could turn, and does so for the form and the saddle separately, so it gives the easiest copy of this hop, which needn't be enough for long-range travel. The barrier's slopes hold only while a strain splits the lowest form's orientations by less than kT.", "notes": ["This charge needn't be the stable one at a given Fermi level."], "host_crystal": {"space_group": "Fd-3m", "a_b_c_Å": {"r²SCAN": [5.444, 5.444, 5.444], "HSE06": [5.439, 5.439, 5.439], "PBEsol": [5.432, 5.432, 5.432]}, "volume_per_atom_Å3": {"r²SCAN": 20.17, "HSE06": 20.11, "PBEsol": 20.04}, "bulk_modulus_GPa": {"r²SCAN": 97, "HSE06": 98, "PBEsol": 94}, "elastic_constants_in_r²SCAN_GPa": {"C11": 168, "C12": 61, "C44": 81}, "band_gap_eV": {"r²SCAN": 0.77, "HSE06": 1.14, "PBEsol": 0.47}, "gap_under_pressure_meV_per_GPa": {"r²SCAN": -17.7, "HSE06": -17.8, "PBEsol": -18.8}}, "lowest_form": {"charge": 1, "net_spin_μB": 0, "structure_in_r²SCAN": {"point_group_within_0.04_Å": "-43m", "in_words": "One Ga lies between the sites, with 4 Si at 2.48 Å and 6 Si at 2.78 Å.", "nearest_atoms_Å": ["Ga 0.00 0.00 0.00", "Si -1.43 -1.43 1.43", "Si 1.43 1.43 1.43", "Si 1.43 -1.43 -1.43", "Si -1.43 1.43 -1.43", "Si 0.00 0.00 -2.78", "Si 0.00 -2.78 0.00", "Si 2.78 0.00 0.00", "Si -2.78 0.00 0.00", "Si 0.00 2.78 0.00", "Si 0.00 0.00 2.78"]}, "Bader_charges_and_volumes_in_r²SCAN": "Ga +0.28 e and 14.3 Å³", "elastic_dipole_eV": {"r²SCAN": [8.5, 8.5, 8.5, 0.0, 0.0, 0.0], "HSE06": [9.1, 9.1, 9.1, 0.0, 0.0, 0.0], "PBEsol": [8.1, 8.1, 8.1, 0.0, 0.0, 0.0]}, "relaxation_volume_Å3": {"r²SCAN": 14.1, "HSE06": 14.9, "PBEsol": 13.9}, "relaxation_volume_with_the_Fermi_level_at_the_conduction_band_Å3": {"r²SCAN": 11.3, "HSE06": 12.1, "PBEsol": 10.9}}, "saddle": {"charge": 1, "net_spin_μB": 0, "structure_in_r²SCAN": {"point_group_within_0.04_Å": "-3m", "in_words": "One Ga lies between the sites, with 6 Si at 2.45 Å.", "nearest_atoms_Å": ["Ga 0.00 0.00 0.00", "Si -2.19 -0.76 -0.76", "Si 0.76 2.19 -0.76", "Si -0.76 0.76 -2.19", "Si 0.76 -0.76 2.19", "Si -0.76 -2.19 0.76", "Si 2.19 0.76 0.76"]}, "Bader_charges_and_volumes_in_r²SCAN": "Ga +0.17 e and 15.3 Å³", "elastic_dipole_eV": {"r²SCAN": [10.2, 10.2, 10.2, -5.1, 5.1, 5.1], "HSE06": [10.6, 10.6, 10.6, -5.3, 5.3, 5.3], "PBEsol": [9.4, 9.4, 9.4, -5.0, 5.0, 5.0]}, "relaxation_volume_Å3": {"r²SCAN": 17.0, "HSE06": 17.3, "PBEsol": 16.1}, "relaxation_volume_with_the_Fermi_level_at_the_conduction_band_Å3": {"r²SCAN": 14.1, "HSE06": 14.5, "PBEsol": 13.1}}, "hop": {"largest_moves_between_its_ends": "Ga by (-1.4, 1.4, 1.4) Å", "barrier_eV": {"r²SCAN": 1.32, "HSE06": 1.37, "PBEsol": 1.25}, "migration_dipole_eV": {"r²SCAN": [1.7, 1.7, 1.7, -5.1, 5.1, 5.1], "HSE06": [1.5, 1.5, 1.5, -5.3, 5.3, 5.3], "PBEsol": [1.3, 1.3, 1.3, -5.0, 5.0, 5.0]}, "migration_volume_Å3": {"r²SCAN": 2.8, "HSE06": 2.4, "PBEsol": 2.2}, "slopes_of_the_barrier": {"meV_per_%_of_biaxial_strain": {"(0 0 1), (0 1 0), (1 0 0)": {"r²SCAN": -22, "HSE06": -19, "PBEsol": -15}}, "meV_per_%_of_strain_under_uniaxial_stress": {"[1 1 0], [1 0 1], [0 1 -1]": {"r²SCAN": -64, "HSE06": -65, "PBEsol": -60}, "[1 -1 0], [1 0 -1], [0 1 1]": {"r²SCAN": 44, "HSE06": 48, "PBEsol": 46}}}, "classical_rates_with_an_assumed_prefactor_of_1e13_per_s": {"at_400_°C": {"log10_of_hops_per_s": {"r²SCAN": 3.1, "HSE06": 2.7, "PBEsol": 3.6}, "factor_at_1_GPa_of_pressure": {"r²SCAN": 0.74, "HSE06": 0.77, "PBEsol": 0.79}, "range_of_the_methods_in_decades": 0.9}, "at_1000_°C": {"log10_of_hops_per_s": {"r²SCAN": 7.8, "HSE06": 7.6, "PBEsol": 8.0}, "factor_at_1_GPa_of_pressure": {"r²SCAN": 0.85, "HSE06": 0.87, "PBEsol": 0.88}, "range_of_the_methods_in_decades": 0.5}}}, "agreement_of_the_methods": "Each of the defect's volumes and slopes has 3 methods. Of the 8 that aren't close to zero, they agree on every sign, and their range is a median 9% of the largest size.", "series_in_r²SCAN": {"hydrostatic_pressure": {"volume_change_%": [-1.5, 0.0, 1.5], "pressure_GPa": [1.5, 0.0, -1.4], "lowest_form": {"mean_distance_from_Ga_to_its_10_nearest_Si_Å": [2.648, 2.66, 2.673]}, "saddle": {"mean_distance_from_Ga_to_its_6_nearest_Si_Å": [2.435, 2.446, 2.456]}, "barrier_eV": [1.345, 1.32, 1.295]}, "biaxial_strain_on_(0 0 1)_unless_another_is_named": {"strain_%": [-2.0, -1.0, 0.0, 1.0, 2.0], "stress_GPa": [-3.91, -1.9, 0.0, 1.78, 3.46], "volume_change_per_unit_strain": 1.27, "lowest_form": {"mean_distance_from_Ga_to_its_10_nearest_Si_Å": [2.639, 2.649, 2.66, 2.671, 2.681]}, "saddle": {"mean_distance_from_Ga_to_its_6_nearest_Si_Å": [2.429, 2.437, 2.446, 2.455, 2.463]}, "barrier_eV": [1.346, 1.337, 1.32, 1.294, 1.258]}, "uniaxial_stress_along_[1 1 0]_unless_another_is_named": {"strain_%": [-1.0, 0.0, 1.0], "stress_GPa": [-1.76, 0.0, 1.69], "volume_change_per_unit_strain": 0.59, "lowest_form": {"mean_distance_from_Ga_to_its_10_nearest_Si_Å": [2.655, 2.66, 2.665]}, "saddle": {"direction": ["[1 -1 0]", null, "[1 1 0]"], "mean_distance_from_Ga_to_its_6_nearest_Si_Å": [2.444, 2.446, 2.452]}, "barrier_eV": [1.277, 1.32, 1.253]}}, "run_times": ["r²SCAN relaxation and search for lower states of the perfect supercell, in the DFT code (256 atoms): 158 s on 16 vCPUs (AMD EPYC).", "r²SCAN relaxation and search for lower states, in the DFT code (257 atoms): 124 s on 16 vCPUs (AMD EPYC).", "r²SCAN relaxations and searches for lower states under strain of the perfect supercell, in the DFT code, 4 runs (256 atoms): 170 to 331 s each on 16 vCPUs (AMD EPYC).", "r²SCAN relaxations and searches for lower states under strain, in the DFT code (257 atoms): 774 s on 16 vCPUs (AMD EPYC).", "r²SCAN saddle search and search for lower states, in the DFT code (257 atoms): 642 s on 16 vCPUs (AMD EPYC).", "r²SCAN saddle searches and searches for lower states under strain, in the DFT code (257 atoms): 1,508 s on 16 vCPUs (AMD EPYC).", "HSE06 relaxation and search for lower states of the perfect supercell, in the DFT code (256 atoms): 30 s on one H200.", "HSE06 relaxation and search for lower states, in the DFT code (257 atoms): 36 s on one H200.", "HSE06 saddle search and search for lower states, in the DFT code (257 atoms): 52 s on one H200.", "PBEsol relaxation and search for lower states of the perfect supercell, in the DFT code (256 atoms): 60 s on 16 vCPUs (AMD EPYC).", "PBEsol relaxation and search for lower states, in the DFT code (257 atoms): 60 s on 16 vCPUs (AMD EPYC).", "PBEsol saddle search and search for lower states, in the DFT code (257 atoms): 79 s on 16 vCPUs (AMD EPYC)."]}